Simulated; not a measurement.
{"formula": "Tl3Cu2Br2Cl5", "space_group": "I4/mmm", "property": "magnetic ground state among collinear orders", "method": {"name": "r²SCAN+rVV10", "program": "dft", "known_error": "On oxides and halides that come out as metals without a U in our tests, it told rightly whether a magnet has a net moment or is an antiferromagnet in 25 of 44, and gave moments to 32 of 38 that have no magnetic order. Its competing phases and elements may have used any of our builds. Put on one zero, their energies agreed within 0.13 meV per atom in nine of ten, but about one magnetic run in fifty ended in another state."}, "notes": ["The moments are spins alone, and a site's is that within a sphere whose radius is about 0.4 of its atom's shortest bond.", "A label such as Cl2 counts that element's sites, in the structure's order.", "The values with spin–orbit coupling rest on a further run, with no atom moved and the spins started along c. All the others leave it out.", "r²SCAN binds monovalent Cu in halides too weakly against divalent Cu and the metal, by 0.3 to 0.5 eV for each Cu atom in our tests against measurement. So it makes the real CuCl, CuBr and CuI unstable, and halides with less Cu too stable.", "Without a U, r²SCAN+rVV10 can turn an insulating oxide or halide with moments into a metal.", "r²SCAN+rVV10 can give a metal moments that are too large, or that the real one lacks, and can choose the wrong order."], "caution": "Some of these results are doubtful; see the notes after them.", "values": {"magnetic_order": "antiferromagnetic", "kind_of_order_is_decided_in_this_method": true, "net_moment_μB_per_formula_unit": 0.0, "site_moments_μB": {"Cu": [0.35, -0.35], "Br": [0.07, -0.07], "Cl2": [0.06, -0.06]}, "with_spin_orbit": {"sizes_of_spin_moments_μB": {"Cu": 0.44}}, "without_it_on_the_same_k_points": {"sizes_of_spin_moments_μB": {"Cu": 0.44}}, "list_of_orders": [{"order": "the ground state's order (spins opposed in all of the Cu–Cu pairs at 4.77 Å, none at 4.81 Å and none at 8.67 Å)", "energy_meV_per_magnetic_atom": -30}, {"order": "spins opposed in all of the Cu–Cu pairs at 4.77 Å, none at 4.81 Å and all at 8.67 Å", "energy_meV_per_magnetic_atom": -29}, {"order": "spins opposed in all of the Cu–Cu pairs at 4.77 Å, half at 4.81 Å and half at 8.67 Å (0.2 μB on Cu)", "energy_meV_per_magnetic_atom": -4.1}, {"order": "parallel spins (0.2 μB on Cu)", "energy_meV_per_magnetic_atom": -4.0}, {"order": "no moments", "energy_meV_per_magnetic_atom": 0}]}, "structure": {"cell": {"a": 4.838, "c": 25.342}, "sites": [["Tl", "2a", 0, 0, 0], ["Tl", "4e", 0, 0, 0.1778], ["Cu", "4e", 0, 0, 0.406], ["Br", "4e", 0, 0, 0.307], ["Cl", "2b", 0, 0, 0.5], ["Cl", "8g", 0, 0.5, 0.0922]], "relaxed_in": "r²SCAN+rVV10", "starting_structure": "a calculated one from the Alexandria database"}, "ground_state": {"method": "r²SCAN+rVV10", "program": "dft", "energy_above_hull_meV_per_atom": 6}, "notes_on_the_results": {"notes": ["By their coarse meshes of k-points, the list's energies can be several meV off.", "Spins are opposed in all of the Cu–Cu pairs at 4.76 Å and in none at 4.84 Å. The spins form (001) layers 4.8 to 7.9 Å apart, two up and two down. The pairs that Cl bridges at over 140° are Cu–Cl–Cu at 4.76 Å (180°), all opposed; and Cu–Cl–Cu at 4.84 Å (178°), all parallel.", "This is the lowest state found from ten collinear starts. The list's distances and energies, per Cu, are from rougher runs with fewer k-points, on the structure relaxed from parallel spins. With the two compared states relaxed and with the full k-points, this state lies 6.9 meV per Cu below the state without moments. The list leaves out further states, from −3.6 up."]}}